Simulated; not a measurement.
{"formula": "YTaO4", "space_group": "P2/c", "property": "point defect", "of": {"defect": "O vacancy", "site": ["O", "4g", 0.2683, 0.4367, 0.9925]}, "method": {"name": "DD-RSH-CAM supercell at one k-point, with the atoms held where r²SCAN left them after a search in PBEsol, and corrected for its size", "program": "VASP 6.6.1, with our DFT code for the band gap and the permittivities, and pydefect 0.10.1 for the correction", "known_error": "Seven anion vacancies' levels were 0.2 eV from measured ones on average."}, "notes": ["Charges from +2 to −2 were calculated, in a supercell of 72 atoms whose images lie 9.5 Å apart. There, at one mean-value k-point, away from Γ, VASP relaxed twelve defect structures with PBEsol, and then, with r²SCAN, the best at each charge that the defect held. A relaxation stops, often at its first step in the second functional, once it is predicted to gain under 4 meV more in the first or 8 meV in the second, and that gain is counted. One that runs out of steps may have up to 50 meV left. The size correction (after Kumagai and Oba) uses a static permittivity of 13 to 21 by axis. Of two sites it is on the one that is lowest at a charge of +2, by 0.22 eV in PBEsol. Its other charges were started only there, and on another site its levels may differ.", "The remaining notes are on the crystal's structure and ground state.", "In a wide-gap oxide of Ti, V, Nb, Ta, Mo or W, the gap in r²SCAN is typically 0 to 15% below the measured edge of absorption, by our tests."], "caution": "Some of these results are doubtful; see the notes after them.", "structure": {"cell": {"a": 5.115, "b": 5.459, "c": 5.305, "beta": 96.46}, "sites": [["Y", "2e", 0, 0.234, 0.25], ["Ta", "2f", 0.5, 0.6947, 0.25], ["O", "4g", 0.2512, 0.0841, 0.5994], ["O", "4g", 0.2683, 0.4367, 0.9925]], "relaxed_in": "r²SCAN", "starting_structure": "a measured one from the Crystallography Open Database"}, "values": {"host_band_gap_eV": 6.93, "stable_charges": [2, 1, 0, -1, -2], "transition_levels": [{"charges": "+2/+1", "above_valence_band_eV": 4.51, "below_conduction_band_eV": 2.42}, {"charges": "+1/0", "above_valence_band_eV": 4.56, "below_conduction_band_eV": 2.37}, {"charges": "0/-1", "above_valence_band_eV": 5.83, "below_conduction_band_eV": 1.1}, {"charges": "-1/-2", "above_valence_band_eV": 6.13, "below_conduction_band_eV": 0.8}]}, "ground_state": {"method": "r²SCAN", "program": "our DFT code", "energy_above_hull_meV_per_atom": 0, "magnetic_order": "none"}, "notes_on_the_results": {"notes": ["VASP then ran DD-RSH-CAM on five of the defect's structures and on the perfect cell, with the atoms held. Those are the states that were stable in r²SCAN or might become so, and the hybrid hasn't tested any other charge. The valence-band top is the perfect cell's highest level, moved by r²SCAN's step from its k-point to the true top, and the gap of 6.9 eV is DD-RSH-CAM's by our DFT code. These values leave out spin–orbit coupling, which narrows the ground state's gap by 0.03 eV. DD-RSH-CAM's share of exact exchange falls from 100% at short range to 23% at long range, which is the inverse of the crystal's electronic permittivity, and is half way between at 0.3 Å. Where a band edge is made of d levels whose shell isn't full, DD-RSH-CAM's gap can be far too wide: by 1 to 3 eV in the monoxides from MnO to NiO (Liu et al., 2020, J. Phys.: Condens. Matter 32, 015502). In our tests it is 0.7 eV too wide in TiO₂, whose shell is empty, and in LiCoO₂, whose cobalt has no moment, it is 6.5 eV where HSE06 gives 4.2.", "As the Fermi level rises through the gap, the defect's charge goes from +2 to +1, then 0, then −1, then −2. (+2/+1) lies 4.51 eV above the valence-band top and 2.42 eV below the conduction-band bottom. (+1/0) lies 4.56 eV above the valence-band top and 2.37 eV below the conduction-band bottom. (0/−1) lies 5.83 eV above the valence-band top and 1.10 eV below the conduction-band bottom. (−1/−2) lies 6.13 eV above the valence-band top and 0.80 eV below the conduction-band bottom.", "Counting from the valence-band top, the study from r²SCAN's energies, in HSE06's gap of 5.7 eV, has (+2/+1) at 3.68 eV; (+1/0) at 3.76 eV; (0/−1) at 4.94 eV; (−1/−2) at 5.29 eV. That puts (+2/+1) 1.99 eV, (+1/0) 1.92 eV, (0/−1) 0.74 eV and (−1/−2) 0.39 eV below HSE06's conduction-band bottom.", "At a charge of +2, its 2 nearest Ta (at first 1.98 to 2.21 Å away) move by 0.1 to 0.5 Å outwards, and its nearest Y (at first 2.32 Å away) moves about 0.15 Å outwards. At a charge of +1, with one unpaired electron and 54% of the atoms' spin on one Ta, its 2 nearest Ta (at first 1.98 to 2.21 Å away) move about 0.1 Å outwards, and its nearest Y (at first 2.32 Å away) moves about 0.1 Å outwards. At a charge of 0, its 2 nearest Ta (at first 1.98 to 2.21 Å away) move about 0.05 Å inwards, and its nearest Y (at first 2.32 Å away) moves by under 0.05 Å on average. At a charge of −1, with one unpaired electron and 67% of the atoms' spin on two Ta, its 2 nearest Ta (at first 1.98 to 2.21 Å away) move about 0.15 Å inwards, and its nearest Y (at first 2.32 Å away) moves by under 0.05 Å on average. At a charge of −2, its 2 nearest Ta (at first 1.98 to 2.21 Å away) move about 0.2 Å inwards, and its nearest Y (at first 2.32 Å away) moves about 0.05 Å inwards.", "The charge +1 is stable by only 0.02 eV, which is within this method's error, so it may not be stable at all. In the study in r²SCAN, the last electron at a charge of −2 is bound hardly more deeply, if at all, than one that traps itself in the perfect crystal, which gains 0.49 eV with its self-interaction avoided. So it may belong or pass to the host, and that charge may not be stable."]}, "run_times": {"this_property": ["Our DFT code, r²SCAN DFPT permittivity and Born charges with their ground state (12 atoms, 72 k-points, further k-points of its own for the field's response): 8 s on 16 vCPUs (AMD EPYC).", "Our DFT code, RPA@r²SCAN dielectric matrix at one q-point with its ground state (12 atoms, 4 k-points, 1,321 empty bands, 150 eV screening cutoff): 19 s on 16 vCPUs (AMD EPYC).", "Our DFT code, DD-RSH-CAM single point (12 atoms, 40 k-points): 31 s on 16 vCPUs (AMD EPYC).", "Our DFT code, DD-RSH-CAM's screened stand-in single point with band energies (12 atoms, 40 k-points, bands at 4 k-points): 58 s on 16 vCPUs (AMD EPYC).", "Our DFT code, r²SCAN single point (12 atoms, 72 k-points): 7 s on 4 vCPUs (AMD EPYC).", "Our DFT code, HSE06 single point with band energies (12 atoms, 40 k-points, bands at 4 k-points): 84 s on 16 vCPUs (Intel Xeon).", "Our DFT code, r²SCAN single point with band energies (12 atoms, 126 k-points, bands at 4 k-points): 8 s on 4 vCPUs (AMD EPYC).", "Our DFT code, r²SCAN DFPT Γ-point phonons, permittivity and Born charges with their ground state (12 atoms, 72 k-points, further k-points of its own for the field's response): 16 s on 16 vCPUs (AMD EPYC).", "pydefect, finite-size charge corrections, 17 runs: 2 to 3 s each on 4 vCPUs, summing to 39 s.", "Its runs, timed or not, include those on the perfect crystal, and the semilocal search for the defect's structures."]}}